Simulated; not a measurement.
{"formula": "NaVO(PO4)", "space_group": "P2_1/c", "property": "Bader charges", "method": {"name": "r²SCAN+U (U = 1 eV on V), with Bader's analysis of the density", "program": "our DFT code", "known_error": "In our tests on over 100 crystals, our DFT code's and VASP's mean charges of an element differed by 0.01 e in the median, and by about 0.3 e at most, in perchlorates, where our DFT code's match a calculation with all the electrons."}, "notes": ["Sites are numbered by element in the order of the structure's list, and are given only where an element's atoms differ by 0.05 e or more.", "A Bader charge is not an oxidation state: in a salt it's usually smaller, and in an alloy it also counts how the atoms share the space.", "Our own script averages the atoms' charges, and gives any maximum of the density on a bond between two like atoms of a non-metal or metalloid to those atoms.", "The remaining notes are on the crystal's structure and ground state.", "r²SCAN+U can choose the wrong magnetic order, or give one to a crystal that really has none.", "A U can give moments to a compound with one d electron that really has none, as it does the metal SrVO₃, and VO₂, whose ions really pair."], "values": {"mean_charges_e": {"Na": 0.9, "V": 2.25, "P": 3.88, "O": -1.41}, "charges_of_unlike_sites_e": {"O1": -1.51, "O2": -1.51, "O3": -1.0, "O4": -1.5, "O5": -1.51}, "mean_basin_volumes_Å3": {"Na": 8.0, "V": 7.0, "P": 2.8, "O": 14.0}}, "structure": {"cell": {"a": 6.525, "b": 8.452, "c": 7.029, "beta": 114.88}, "sites": [["Na", "4e", 0.2447, 0.0842, 0.221], ["V", "4e", 0.2542, 0.7608, 0.477], ["P", "4e", 0.2497, 0.0672, 0.7485], ["O", "4e", 0.0623, 0.1724, 0.5914], ["O", "4e", 0.1549, 0.5376, 0.3736], ["O", "4e", 0.2482, 0.6825, 0.7495], ["O", "4e", 0.3564, 0.5361, 0.1325], ["O", "4e", 0.4278, 0.1818, 0.8987]], "relaxed_in": "r²SCAN+U (U = 1 eV on V)", "starting_structure": "a measured one from the Crystallography Open Database"}, "ground_state": {"method": "r²SCAN+U", "program": "our DFT code", "energy_above_hull_meV_per_atom": 0, "magnetic_order": "antiferromagnetic"}, "run_times": {"this_property": ["Our DFT code, r²SCAN+U single point with Bader charges (32 atoms, 120 k-points, spin-polarised): 95 s on 16 vCPUs (AMD EPYC)."]}}